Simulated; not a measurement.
{"formula": "K3LuV2O8", "space_group": "P-3m1", "property": "Seebeck coefficient against doping and temperature", "of": {"carriers": "holes"}, "method": {"name": "Boltzmann equation at a constant relaxation time, on r²SCAN's bands with spin–orbit coupling", "program": "The DFT code and BoltzTraP2 26.3.1", "known_error": "In our only tests with gaps over 1 eV in r²SCAN, on three oxides and TiCoSb, whose gaps reach 2.2 eV, it fell short of all 14 measured coefficients, typically by a third."}, "notes": ["r²SCAN puts lutetium's filled 4f level too high, which may make the holes too heavy. In our tests on 66 wide-gap oxides of Lu, their conductivity mass in r²SCAN was typically 1.5 times that on HSE06's bands, and in 20 it was over twice that.", "BoltzTraP2 interpolated the bands from 37 k-points that symmetry leaves distinct, and misses further points near the edges by about 2 meV.", "Each mass is that of one parabolic band with as many holes and the same conductivity or Seebeck coefficient.", "The values without an axis are for grains of all orientations side by side.", "While one sign of carrier conducts, the coefficient depends on how the relaxation time changes with energy, and not on its length. The second set of values has scattering in proportion to the density of states, which in doped crystals missed measurements by more, nearly always falling short, and sometimes had the wrong sign.", "Doping only moves the Fermi level in the static crystal's bands, which is crude at 10²¹ per cm³. Phonon drag and polarons are left out, and whether the crystal can be so doped or so heated isn't calculated.", "The remaining notes are on the crystal's structure and ground state.", "In a chromate or an alkali metal's vanadate, the gap in r²SCAN can be too wide, as four were by 15 to 23% in our tests."], "caution": "Some of these results are doubtful; see the notes after them.", "structure": {"cell": {"a": 5.866, "c": 7.486}, "sites": [["K", "1a", 0, 0, 0], ["K", "2d", "1/3", "2/3", 0.3179], ["Lu", "1b", 0, 0, 0.5], ["V", "2d", "1/3", "2/3", 0.7573], ["O", "2d", "1/3", "2/3", 0.9769], ["O", "6i", 0.1736, 0.8264, 0.6752]], "relaxed_in": "r²SCAN", "starting_structure": "a measured one from the Crystallography Open Database"}, "values": {"net_doping_per_cm3": [1e+18, 1e+19, 1e+20, 1e+21], "seebeck_coefficient_microvolt_per_K": {"300 K": [782, 583, 385, 189], "600 K": [860, 662, 464, 267], "900 K": [914, 716, 517, 321]}, "seebeck_coefficient_with_scattering_by_density_of_states_microvolt_per_K": {"300 K": [739, 540, 342, 148], "600 K": [845, 647, 449, 255], "900 K": [927, 729, 531, 337]}, "seebeck_coefficient_by_axis_microvolt_per_K": {"a": {"300 K": [778, 580, 382, 188], "600 K": [877, 679, 481, 286], "900 K": [946, 748, 550, 355]}, "c": {"300 K": [785, 586, 388, 191], "600 K": [845, 646, 448, 249], "900 K": [874, 676, 477, 278]}}, "conductivity_over_relaxation_time_1e18_per_ohm_m_s": {"300 K": [0.0018, 0.018, 0.18, 1.5], "600 K": [0.00087, 0.0086, 0.086, 0.81], "900 K": [0.00064, 0.0064, 0.064, 0.62]}, "conductivity_over_relaxation_time_by_axis_1e18_per_ohm_m_s": {"a": {"300 K": [0.0013, 0.013, 0.12, 1.0], "600 K": [0.00063, 0.0063, 0.063, 0.59], "900 K": [0.00053, 0.0053, 0.053, 0.51]}, "c": {"300 K": [0.0028, 0.028, 0.28, 2.5], "600 K": [0.0013, 0.013, 0.13, 1.2], "900 K": [0.00086, 0.0086, 0.086, 0.82]}}, "fermi_level_below_the_valence_band_top_eV": {"300 K": [-0.2, -0.14, -0.08, -0.01], "600 K": [-0.44, -0.33, -0.21, -0.08], "900 K": [-0.7, -0.53, -0.35, -0.16]}, "conductivity_mass_in_electron_masses": {"300 K": [16, 16, 16, 19], "600 K": [33, 33, 33, 35], "900 K": [44, 44, 44, 46]}, "seebeck_mass_in_electron_masses": {"300 K": [9.3, 9.3, 9.3, 8.7], "600 K": [8.6, 8.6, 8.6, 8.4], "900 K": [8.6, 8.6, 8.6, 8.6]}, "highest_power_factor_over_relaxation_time_1e10_W_per_m_K2_s": {"300 K": 5.4, "600 K": 5.8, "900 K": 6.3}, "doping_at_that_power_factor_per_cm3": {"300 K": 9e+20, "600 K": 1e+21, "900 K": 1e+21}, "seebeck_coefficient_at_that_power_factor_microvolt_per_K": {"300 K": 196, "600 K": 267, "900 K": 321}, "gap_of_these_bands_eV": 3.78}, "ground_state": {"method": "r²SCAN", "program": "dft", "energy_above_hull_meV_per_atom": 0, "magnetic_order": "none"}, "notes_on_the_results": {"notes": ["The holes are so heavy that they may hop rather than move in bands, which the calculation assumes.", "The bands have a gap of 3.78 eV, against a gap of 3.80 eV without spin–orbit coupling.", "Within 0.3 eV of their top, the valence bands have maxima at M (3 valleys), at A (one valley, 0.06 eV lower), at K (one valley, 0.14 eV lower), at Γ (one valley, 0.17 eV lower) and further off at other points. Valleys with a barrier of under 15 meV between them count as one.", "The highest power factor is sought among the dopings of 10¹⁷ to 10²¹ per cm³ that give the coefficient the carriers' own sign, and leave the Fermi level within 0.5 eV of the gap. At 600 and 900 K it is still rising at one of those limits."]}, "run_times": {"this_property": ["r²SCAN+SOC single point with band energies, 2 runs (14 atoms, 48 k-points): 12 s (bands at 31 k-points) and 19 s (bands at 46 k-points) on 16 vCPUs (AMD EPYC).", "BoltzTraP2, band interpolation and Boltzmann transport (14 atoms, 16 bands, 37 irreducible k-points): 7 s on 4 vCPUs (AMD EPYC).", "BoltzTraP2, band interpolation and search for valleys (14 atoms, 16 bands, 37 irreducible k-points): 3 s on 4 vCPUs (AMD EPYC).", "Together these used 8.9 vCPU-minutes."]}}